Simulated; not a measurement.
{"formula": "InSnSe3", "space_group": "P-1", "property": "orbital make-up of the electronic states", "method": {"name": "r²SCAN+rVV10, with Löwdin's projections of the states", "program": "our DFT code", "known_error": "In our tests on 61 crystals, our DFT code and VASP agreed within 0.05 eV on a centre and 1 point on a share nine times in ten, but another choice of orbitals often changes a share by 10 to 60% of itself, and typically moves a centre by 0.1 eV, or by 0.3 for an early metal's d and 0.7 for a metal's p."}, "notes": ["Our DFT code projects the states on free atoms' orbitals, made orthogonal by Löwdin's method, and our own script averages over energy, so counts and shares are approximate.", "A shell's centre is the mean energy of the middle 80% of its filled states, over all its element's atoms, and its marks are the means around their 10% and 90% points. Its count includes its share of the bonds, so a formally empty shell has one too.", "Energies are from the Fermi level, and states are counted down to −17 eV. A shell may have gaps between its marks, so its centre is a mean and needn't be a level. Weight in a distant band can pull a mark far out, and the centre too.", "Densities of states are of both spins, and are converged to about 5%, except beside narrow peaks and in dips. Those at the Fermi level are averaged over about 0.1 eV, so beside a steep edge they take in its tail.", "The rest of the states lies in shells that aren't named, such as most elements' outer s, or in no orbital, as between the atoms.", "These states are calculated without spin–orbit coupling, which would split In 5p, Se 4p and Sn 5p."], "structure": {"cell": {"a": 6.112, "b": 6.904, "c": 7.627, "alpha": 106.95, "beta": 90.55, "gamma": 115.24}, "sites": [["In", "2i", 0.2579, 0.1628, 0.4046], ["Sn", "2i", 0.4007, 0.174, 0.9069], ["Se", "2i", 0.1736, 0.8483, 0.069], ["Se", "2i", 0.188, 0.8536, 0.5748], ["Se", "2i", 0.5093, 0.4976, 0.2616]], "relaxed_in": "r²SCAN+rVV10", "starting_structure": "a calculated one from the Alexandria database"}, "values": {"filled_shells": {"In 5s": {"electrons_per_atom": 1.1, "centre_eV": -6.12, "lower_mark_eV": -12.0, "upper_mark_eV": -2.5}, "In 5p": {"electrons_per_atom": 1.6, "centre_eV": null, "lower_mark_eV": null, "upper_mark_eV": -1.9}, "Sn 5s": {"electrons_per_atom": 1.5, "centre_eV": -6.9, "lower_mark_eV": -11.5, "upper_mark_eV": -1.1}, "Sn 5p": {"electrons_per_atom": 1.9, "centre_eV": null, "lower_mark_eV": null, "upper_mark_eV": -1.9}, "Se 4p": {"electrons_per_atom": 4.5, "centre_eV": -2.92, "lower_mark_eV": -6.1, "upper_mark_eV": -1.3}}, "states_at_the_fermi_level_per_eV_per_atom": 0.24, "mean_states_per_eV_per_atom_in_ranges_from_the_fermi_level": {"−1.5 to 0 eV": 0.37, "−0.3 to 0 eV": 0.2, "0 to 0.3 eV": 0.22, "0 to 1.5 eV": 0.18}, "shares_at_the_fermi_level_percent": {"Se 4p": 54, "Sn 5s": 24, "Sn 5p": 8, "In 5p": 5, "In 5s": 4, "the rest": 6}, "states_at_the_fermi_level_per_eV_per_atom_of_its_element": {"In 5s": 0.047, "In 5p": 0.059, "Sn 5s": 0.29, "Sn 5p": 0.095, "Se 4p": 0.22}}, "ground_state": {"method": "r²SCAN+rVV10", "program": "our DFT code", "energy_above_hull_meV_per_atom": 65, "magnetic_order": "none"}, "notes_on_the_results": {"notes": ["Part of In 5p lies far down, among the s bands, which pull its lower mark down to −13.6 eV, and can pull its centre too, which comes out at −6.21 eV, so neither is given as a value.", "Part of Sn 5p lies far down, among the s bands, which pull its lower mark down to −13.4 eV, and can pull its centre too, which comes out at −5.19 eV, so neither is given as a value.", "Within 1.5 eV of the Fermi level the density of states, per eV and atom and averaged over about 0.1 eV, is highest (1.08) at the lower end of that range. Within 1.5 eV of the Fermi level it is lowest (0.13) at +0.45 eV."]}, "run_times": {"this_property": ["Our DFT code, r²SCAN+rVV10 single point with density of states (10 atoms, 210 k-points, 1,188-point k-mesh for the density of states): 88 s on 16 vCPUs (AMD EPYC)."]}}